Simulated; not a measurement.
{"formula": "ZnAl2VO6", "space_group": "C2/c", "property": "band gap and magnetic moments under pressure", "method": {"name": "r²SCAN+U (U = 1 eV on V), from cells of slightly less and more volume with the shape and atoms relaxed, at 0 K", "program": "dft", "known_error": "In our tests of r²SCAN on nine mostly stiff crystals without moments, the gap's dE/d ln V was on average 1.0 eV from the measured one and its dE/dP 7 meV per GPa, though a soft crystal's error per GPa can be many times that, and those tests say nothing of a magnet's slopes."}, "notes": ["The remaining notes are on the crystal's structure and ground state.", "r²SCAN+U can choose the wrong magnetic order, or give one to a crystal that really has none.", "A U can give moments to a compound with one d electron that really has none, as it does the metal SrVO₃, and VO₂, whose ions really pair."], "caution": "Some of these results are doubtful; see the notes after them.", "values": {"gap_slope_with_pressure_meV_per_GPa": 7.3, "gap_slope_with_log_volume_eV": -1.01, "least_direct_gap_slope_with_log_volume_eV": -1.02, "log_moment_slope_with_log_volume": 0.12, "hydrostatic_bulk_modulus_GPa": 139}, "structure": {"cell": {"a": 10.142, "b": 8.097, "c": 5.672, "beta": 111.24}, "sites": [["Zn", "4e", 0, 0.2041, 0.25], ["Al", "8f", 0.2163, 0.0885, 0.7506], ["V", "4e", 0, 0.5977, 0.25], ["O", "8f", 0.0957, 0.3951, 0.1408], ["O", "8f", 0.1431, 0.2877, 0.7383], ["O", "8f", 0.1484, 0.0404, 0.4272]], "relaxed_in": "r²SCAN+U (U = 1 eV on V)", "starting_structure": "a calculated one from the Alexandria database"}, "ground_state": {"method": "r²SCAN+U", "program": "dft", "energy_above_hull_meV_per_atom": 104, "band_gap_eV": 1.34, "magnetic_order": "ferromagnetic"}, "notes_on_the_results": {"notes": ["With 2% less and more volume (steps of 0.02 in ln V), and the shape and atoms relaxed, in the same magnetic order, the pressure changes by +2.80 and −2.74 GPa, which is a bulk modulus of 139 GPa. Each 1% of volume changes a by 0.38%, b by 0.41% and c by 0.26%, and the angles too.", "The r²SCAN+U gap changes by +19 meV when squeezed and by −21 meV when stretched, so dE/d ln V is −1.01 eV and dE/dP is 7.3 meV per GPa.", "The gap stays direct, so the least direct gap has nearly the same slope.", "The integral of the spin density's size, which is 0.12 μB per atom, changes by −0.19% when squeezed and by +0.29% when stretched, so d ln m/d ln V is 0.12. The net moment doesn't change.", "A small strain leads to a lower energy, so the structure may be unstable, and these results are for it with its symmetry kept."]}, "run_times": {"this_property": ["r²SCAN+U relaxation in a fixed cell, 7 runs (20 atoms, 175 k-points, spin-polarised): from 18 s (2 steps) to 40 s (5 steps) on 16 vCPUs, summing to 4.0 min.", "r²SCAN+U single point with band energies, 3 runs (20 atoms, 175 k-points, spin-polarised): from 17 s (bands at 73 k-points) to 21 s (bands at 49 k-points) on 16 vCPUs (AMD EPYC), summing to 59 s.", "Together these used 80 vCPU-minutes."]}}